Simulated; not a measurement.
{"formula": "Sr3SbBO3", "space_group": "P6_3/mmc", "property": "point defect", "of": {"defect": "Sr vacancy", "site": ["Sr", "2b", 0, 0, 0.25]}, "method": {"name": "r²SCAN supercell at one k-point, searched from several starting structures in PBEsol, corrected for its size, and set against HSE06's band edges", "program": "VASP 6.6.1, with our DFT code for the band edges and the permittivity, and pydefect 0.10.1 for the correction", "known_error": "This sort of defect wasn't checked systematically, but donors' levels deeper than 0.1 eV were 0.4 eV from measured ones on average, and anion vacancies' 0.6 eV, and localised holes were up to 0.8 eV too deep; formation energies were 0.5 eV off for Schottky and Frenkel pairs, nearly all in halides, and a like calculation of neutral oxygen vacancies was 0.8 eV off."}, "notes": ["At a charge of 0 or above, the vacancy's holes can bond the anions around it in many ways. So further starting structures brought those anions together, or moved one towards the empty site. The most promising new structures, if any, were also relaxed in r²SCAN, and count where it finds them clearly lower. A still lower one isn't ruled out.", "The remaining notes are on the crystal's structure and ground state.", "The gap in r²SCAN is typically 20 to 30% too narrow, by our tests.", "With spin–orbit coupling a gap in r²SCAN is usually too narrow, so it needn't be nearer the real one than the gap without."], "caution": "Some of these results are doubtful; see the notes after them.", "values": {"host_band_gap_eV": 2.93, "stable_charges": [0, -1, -2], "further_charges_may_be_stable": true, "transition_levels": [{"charges": "0/-1", "above_valence_band_eV": null, "below_conduction_band_eV": null}, {"charges": "-1/-2", "above_valence_band_eV": 0.82, "below_conduction_band_eV": 2.11, "kind": "hole localised at the defect"}], "formation_energy_with_fermi_level_at_valence_band_top_eV": {"0": null, "-1": 3.04, "-2": 3.85}, "formation_energy_with_fermi_level_in_mid_gap_eV": 0.93, "growth_for_these_energies": {"favours_the_defect": "most", "chemical_potentials_from_elements_at_0_K_eV": {"Sr": -2.44}, "in_equilibrium_with": ["elemental Sb", "solid Sr₃(BO₃)₂ from the Materials Project"]}, "opposite_growth": {"chemical_potentials_from_elements_at_0_K_eV": {"Sr": -0.71}, "in_equilibrium_with": ["solid SrB₆ from the Materials Project", "solid Sr₄Sb₂O from the Materials Project", "solid SrO from the Materials Project"], "adds_to_formation_energy_eV": 1.73}, "unpaired_electrons": {"-1": 1, "-2": 0}, "capture_of_a_carrier": {"charge_before": -1, "captures": "electron", "zero_phonon_line_eV": 2.11, "relaxation_energy_eV": 0.41, "mean_phonon_energy_meV": 39, "huang_rhys_factor": 10.4, "classical_barrier_to_nonradiative_capture_eV": 1.79, "emission_peak_if_radiative_eV": 1.7, "emission_width_at_300_K_eV": 0.37}}, "structure": {"cell": {"a": 5.344, "c": 13.673}, "sites": [["Sr", "2b", 0, 0, 0.25], ["Sr", "4f", "1/3", "2/3", 0.6112], ["Sb", "2a", 0, 0, 0], ["B", "2c", "1/3", "2/3", 0.25], ["O", "6h", 0.4829, 0.9658, 0.25]], "relaxed_in": "r²SCAN", "starting_structure": "a calculated one, made by putting other elements into a structure from the Materials Project or the Crystallography Open Database and relaxing it with the learned potential PET-OMat"}, "ground_state": {"method": "r²SCAN", "program": "our DFT code", "energy_above_hull_meV_per_atom": 0, "magnetic_order": "none"}, "notes_on_the_results": {"notes": ["Charges from +4 to −2 were calculated, in a supercell of 64 atoms whose images lie 10.7 Å apart. There, at one mean-value k-point, away from Γ, VASP relaxed 25 defect structures with PBEsol, and then, with r²SCAN, the best at each charge that the defect held. A relaxation stops, often at its first step in the second functional, once it is predicted to gain under 4 meV more in the first or 8 meV in the second, and that gain is counted. One that runs out of steps may have up to 50 meV left. The size correction (after Kumagai and Oba) uses a static permittivity of 10.4 to 11.3 by axis. Of two sites it is on the one that is lowest at a charge of −2, by 0.07 eV in PBEsol. Its other charges were started only there, and on another site its levels may differ.", "Aligned by the mean electrostatic potential, HSE06's valence-band top lies 0.24 eV below r²SCAN's, and its conduction-band bottom 0.12 eV above r²SCAN's, whose gap is 2.57 eV with the supercell's settings. These values leave out spin–orbit coupling, which narrows the ground state's gap by 0.15 eV. Unless it is said below, a deep level stays put while those edges move, so its depth changes by that edge's shift.", "The level (0/−1) isn't given: a further hole may well be held like the one before it, but this method can't show how deeply. At the level (−1/−2) the hole is localised on and around one Sb (one with 8 Sr neighbours). Its energy is taken from the orbital that it empties, in the distorted cell with that orbital filled, since r²SCAN would spread it out, and moves with the valence-band top from r²SCAN to HSE06. It isn't known whether the defect can turn positive.", "At a charge of −2, its 6 nearest O (at first 2.68 Å away) move about 0.1 Å outwards, and its 3 nearest B (at first 3.09 Å away) move about 0.05 Å outwards. At a charge of −1 the defect has the localised hole. 40% of its orbital is on one Sb, with 32% on another Sb, 5.3 Å away. The first Sb's 8 bonds to Sr, of 3.40 to 3.61 Å, lengthen by between 0.03 and 0.08 Å.", "At a charge of −1 the defect can capture an electron from the conduction-band bottom, which frees 2.11 eV. The atoms then move, by 2.5 amu^½ Å in mass-weighted distance, and give 0.41 eV to phonons, so the emission peaks at 1.70 eV. Of that relaxation, 0.16 eV is the correction for the cell's size, mostly for the ions' polarisation beyond it. The motion and its forces are only those within the cell. By the forces that set off that motion, the phonons' mean energy is 39 meV, and so the Huang–Rhys factor is 10. That makes the band 0.30 eV wide at half its height in the cold, and 0.37 eV at 300 K. The two states' parabolas cross 1.8 eV up, which is the classical barrier to capture without light. Any error in HSE06's gap passes into these energies. Stiff modes rule the phonons' mean energy, so the Huang–Rhys factor is a lower bound. In our tests in GaN, this method's emission peaks were 0.15 to 0.9 eV too low.", "These further numbers aren't settled. A state at a charge of +3 isn't counted, since this method can't put a further, loosely held hole on the same footing as the trapped first one. If it is counted, then by r²SCAN's own states, at +4, +3, +2, +1, 0 and −2, without the trapped one, (+3/−2) lies 0.12 eV above the valence-band top.", "By this method a hole also traps itself in the perfect crystal, by 0.32 eV, so no more than the rest of its depth binds it to the defect.", "These numbers aren't settled, and are only for information. With the Fermi level at the valence-band top, the formation energy came out at 2.81 eV or less at a charge of 0. A bound isn't a run's energy, but that of the next charge with a weakly bound carrier added.", "With the Fermi level at the valence-band top, the formation energy is 4.76 eV at a charge of +1. By these runs that charge is never stable, and in a larger cell the defect may not keep it.", "O₂ is taken as no richer than at 1000 K and 1 bar, and all else is at 0 K. With the Fermi level less than 1.00 eV below the conduction-band bottom its energy is below zero, so it would form until it had pushed the Fermi level back.", "HSE06 often makes so wide a gap too narrow, by a few tenths of an eV or, in the widest, by over 2 eV, so levels may lie further from one edge or both than is given, and one just inside the true gap may be missed. The edges' error also passes into the formation energies of charged states, and of those with a shallow or localised carrier."]}, "run_times": {"this_property": ["Our DFT code, r²SCAN single point (16 atoms, 50 k-points): 6 s on 4 vCPUs (AMD EPYC 9R45).", "Our DFT code, HSE06 single point with band energies (16 atoms, 50 k-points, bands at 3 k-points): 56 s on 16 vCPUs (AMD EPYC).", "Our DFT code, r²SCAN single point with band energies (16 atoms, 108 k-points, bands at 4 k-points): 11 s on 4 vCPUs (Intel Xeon Platinum 8375C).", "Our DFT code, r²SCAN DFPT Γ-point phonons, permittivity and Born charges with their ground state (16 atoms, 50 k-points, further k-points of its own for the field's response): 5.2 min on 4 vCPUs (Intel Xeon Platinum 8175M).", "pydefect, finite-size charge corrections, 36 runs: 1 to 8 s each on 4 vCPUs (AMD EPYC), summing to 1.9 min.", "Its runs, timed or not, include those on the perfect crystal, and any on an element, but not those behind its hull of competing phases."]}}